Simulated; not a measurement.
{"formula": "Sc3Fe2Ga6", "space_group": "Pnma", "property": "relaxed structure and formation energy", "method": {"name": "r²SCAN", "program": "dft", "known_error": "On magnetic metals in our tests, it missed measured formation enthalpies by 0.08 eV per atom and volumes by 2% on average. Its competing phases and elements may have used any of our builds. Put on one zero, their energies agreed within 0.13 meV per atom in nine of ten, but about one magnetic run in fifty ended in another state."}, "notes": ["The hull is built from a list of measured and predicted phases of these elements, in the same method. Most of those were relaxed by a learned potential and then loosely by DFT, which in a few left the potential's cell as it was.", "In our tests the cohesive energies of 22 transition metals missed by 0.4 eV per atom on average, and a compound carries its elements' errors in proportion.", "The states at the Fermi level are averaged over about 0.1 eV.", "A label such as Sc1 counts that element's sites, in the structure's order.", "The formation energy is relative to hcp Sc (ferromagnetic in r²SCAN, unlike the real metal; the moments lower that metal by about 40 meV per Sc atom), ferromagnetic bcc Fe and α-Ga.", "Our list of phases has no other structure of this formula, so none was compared.", "r²SCAN puts the magnetic metals Cr, Fe and Co too low in energy beside many of their compounds, so one that has been made can seem unstable, most of all where that element is among its competing phases. In our tests, the formation energies of CoSb, Co₂P, Zr₂Co, HfCo₂, FeGe, FeSi and Cr₃Si lay about 0.1 to 0.2 eV per atom above measured ones, but those of Pt's alloys with Cr or Fe (CrPt₃, FePt, FePt₃ and Fe₃Pt) lay about as far below.", "r²SCAN can give a metal moments that are too large, or that the real one lacks, and can choose the wrong order."], "caution": "Some of these results are doubtful; see the notes after them.", "structure": {"cell": {"a": 8.031, "b": 8.429, "c": 10.507}, "sites": [["Sc", "4c", 0.0466, 0.25, 0.0675], ["Sc", "8d", 0.0693, 0.5533, 0.6415], ["Fe", "4c", 0.1441, 0.25, 0.7587], ["Fe", "4c", 0.1847, 0.25, 0.5235], ["Ga", "4c", 0.2217, 0.25, 0.2892], ["Ga", "4c", 0.3973, 0.25, 0.9161], ["Ga", "8d", 0.1086, 0.5892, 0.1529], ["Ga", "8d", 0.2048, 0.0049, 0.9146]], "relaxed_in": "r²SCAN", "before_relaxation": {"source": "a measured one from the Crystallography Open Database", "space_group": "Pnma", "cell": {"a": 8.081, "b": 8.425, "c": 10.457}, "sites": [["Sc", "4c", 0.05, 0.25, 0.066], ["Sc", "8d", 0.062, 0.563, 0.645], ["Fe", "4c", 0.143, 0.25, 0.766], ["Fe", "4c", 0.176, 0.25, 0.514], ["Ga", "4c", 0.222, 0.25, 0.281], ["Ga", "4c", 0.4, 0.25, 0.89], ["Ga", "8d", 0.118, 0.587, 0.15], ["Ga", "8d", 0.199, 0.014, 0.918]]}}, "values": {"formation_energy_eV_per_atom": -0.487, "energy_above_hull_meV_per_atom": 31, "cohesive_energy_eV_per_atom": 3.98, "band_gap_eV": 0.0, "states_at_fermi_level_per_eV_per_atom": 0.45, "unenhanced_sommerfeld_coefficient_mJ_per_K2_per_mol_of_atoms": 1.05, "density_g_per_cm3": 6.21, "volume_Å3_per_atom": 16.16, "magnetic_order": "antiferromagnetic", "kind_of_order_is_decided_in_this_method": true, "net_moment_μB_per_formula_unit": 0.0, "dimensions_of_bonding": 3, "is_polar": false, "nearest_neighbours_Å": {"Fe–Ga": 2.39, "Fe–Fe": 2.49, "Ga–Ga": 2.58, "Sc–Ga": 2.72}, "neighbours": {"Sc1": "11 Ga at 2.72 to 3.23 Å, 2 Fe at 3.06 and 3.34 Å and 4 Sc (2 at 3.59 and 2 at 3.60 Å)", "Sc2": "9 Ga at 2.82 to 3.11 Å, 3 Fe (1 at 2.90, 1 at 2.99 and 1 at 3.15 Å) and 4 Sc at 3.30 to 3.60 Å", "Fe1": "1 Fe at 2.49 Å, 8 Ga at 2.61 to 2.70 Å and 2 Sc at 2.90 Å", "Fe2": "6 Ga at 2.39 to 2.59 Å, 1 Fe at 2.49 Å and 5 Sc (2 at 2.99, 1 at 3.06 and 2 at 3.15 Å) [icosahedron]", "Ga1": "1 Fe at 2.48 Å, 2 Ga at 2.59 Å and 6 Sc at 2.72 to 3.01 Å", "Ga2": "3 Fe (1 at 2.39, 1 at 2.62 and 1 at 2.70 Å), 4 Ga (2 at 2.58 and 2 at 3.08 Å) and 5 Sc (2 at 2.90, 2 at 2.97 and 1 at 3.23 Å) [distorted icosahedron]", "Ga3": "3 Fe (1 at 2.54, 1 at 2.61 and 1 at 2.65 Å), 5 Ga (3 at 2.71 to 2.74 and 2 at 3.08 to 3.21 Å) and 4 Sc (2 at 2.85, 1 at 2.96 and 1 at 3.04 Å)", "Ga4": "5 Ga (4 at 2.58 to 2.74 and 1 at 3.21 Å), 2 Fe at 2.59 and 2.68 Å and 5 Sc at 2.91 to 3.11 Å"}, "lowest_mixture_of_other_formulas": [{"formula": "Sc3Ga5", "space_group": "Pnma", "share_of_atoms": 0.485, "formation_energy_eV_per_atom": -0.655, "structure_is_from": "the Materials Project"}, {"formula": "ScGa2", "space_group": "Imma", "share_of_atoms": 0.273, "formation_energy_eV_per_atom": -0.624, "structure_is_from": "the Materials Project"}, {"formula": "Fe3Ga", "space_group": "Pm-3m", "share_of_atoms": 0.242, "formation_energy_eV_per_atom": -0.126, "structure_is_from": "the Materials Project"}], "energy_above_that_mixture_meV_per_atom": 31}, "measured": ["Measured at an unlisted temperature: a = 8.081 Å, b = 8.425 Å and c = 10.457 Å (Dopovidi Akademii Nauk Ukrains'koi RSR, Seriya B: Geologichni, Khimichni ta Biologichni Nauki, page 55, 1987; COD 1524856). The relaxed volume is 0.1% smaller. In the measured cell, the relaxed fractional coordinates put every atom within 0.28 Å of its measured place. One Fe atom's nearest Fe in the measured crystal lies at 2.65 Å, and in the relaxed one those two lie 2.49 Å apart. One Fe atom's 2 nearest Sc in the measured crystal lie at a mean of 2.99 Å, and in the relaxed one the same atoms lie at a mean of 3.15 Å. Either the calculation or the measurement may be at fault, since published coordinates are often much less sure than the cell.", "Measured: volume 16.18 Å³/atom (diffraction)."], "notes_on_the_results": {"notes": ["DFT reaches this structure both by itself and after a learned potential has taken the relaxation's first steps. No distortion of lower symmetry was looked for, except any that an order of spins or orbitals brings, so the crystal may be unstable against one.", "The relaxed crystal is itself among the listed phases, one from the Materials Project, and the Materials Project or the COD lists a sample in its space group.", "In its magnetic order, a distortion shifts atoms by up to 0.02 Å, which is averaged out in the structure that is given."]}, "run_times": {"relaxation_and_ground_state": ["The learned potential PET-OMat, first guess at the structure, which DFT may not use (44 atoms): 11 s on 4 vCPUs (AMD EPYC).", "r²SCAN single point, 69 runs: from 25 s (44 atoms, 3×3×3 k-mesh, spin-polarised) to 4.7 min (88 atoms, 72 k-points, spin-polarised) on 16 vCPUs (AMD EPYC), summing to 2.0 h.", "r²SCAN relaxation, 4 runs (spin-polarised): from 56 s (44 atoms, 24 k-points, 5 steps) to 4.8 min (44 atoms, 72 k-points, 7 steps) on 16 vCPUs (AMD EPYC), summing to 10 min.", "r²SCAN single point with band energies (88 atoms, 72 k-points, bands at 84 k-points, spin-polarised): 8.7 min on 16 vCPUs (AMD EPYC).", "Together these used 36 vCPU-hours."]}}